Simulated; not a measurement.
{"formula": "HfZr2N", "space_group": "Cmc2_1", "property": "phonon-limited electrical resistivity", "method": {"name": "Harmonic phonons and their coupling to the electrons by linear response in PBEsol, with spin–orbit coupling, and then the Boltzmann equation, whose result our own script scales to the converged plasma energy", "program": "dft", "known_error": "In our tests on 16 heavy metals it gave 0.6 to 1.3 times the measured resistivities, and typically 0.85 times."}, "notes": ["The mesh of phonons stands for a supercell 12 Å wide. The electrons' smearing of 0.4 eV, with which the phonons were calculated, can hide a weak charge-density wave. For the sums over the Fermi surface, the phonons and their coupling were interpolated onto a much denser mesh.", "The resistivity that is given without an axis is the inverse of the conductivity's mean over directions, the mean free path is a mean too, and the plasma energy a root mean square.", "In our tests on 19 superconductors, which were without spin–orbit coupling, λ in PBEsol missed the value inferred from experiment by a factor of 1.4 on average.", "It's in PBEsol since we don't run r²SCAN's linear response with spin–orbit coupling."], "caution": "Some of these results are doubtful; see the notes after them.", "structure": {"cell": {"a": 3.236, "b": 17.011, "c": 5.204}, "sites": [["Hf", "4a", 0, 0.1144, 0], ["Zr", "4a", 0, 0.2226, 0.4789], ["Zr", "4a", 0, 0.4418, -0.0003], ["N", "4a", 0, 0.3344, 0.7323]], "relaxed_in": "r²SCAN", "starting_structure": "a calculated one from the Alexandria database"}, "values": {"resistivity_300K_microohm_cm": 61, "resistivity_by_axis_300K_microohm_cm": {"a": 42, "b": 130, "c": 56}, "resistivity_rise_300K_percent_per_K": 0.39, "resistivity_77K_microohm_cm": 8.3, "resistivity_of_8nm_wire_along_best_of_three_axes_300K_microohm_cm": 54, "current_weighted_mean_free_path_300K_nm": 3.6, "drude_lifetime_300K_fs": 12, "electronic_thermal_conductivity_by_wiedemann_franz_300K_W_per_m_K": 12, "plasma_energy_eV": 2.6, "plasma_energy_by_axis_eV": {"a": 3.2, "b": 1.7, "c": 2.8}, "root_mean_square_fermi_speed_1e6_m_per_s": 0.25, "states_of_both_spins_at_fermi_level_per_eV_per_atom": 0.74, "electron_phonon_coupling_lambda": 0.37, "transport_electron_phonon_coupling": 0.39, "phonon_energy_below_which_half_of_the_transport_coupling_lies_meV": 20, "phonon_energy_below_which_half_of_the_resistivity_at_77K_lies_meV": 16}, "ground_state": {"method": "r²SCAN", "program": "dft", "energy_above_hull_meV_per_atom": 16, "magnetic_order": "none"}, "notes_on_the_results": {"notes": ["The values aren't for the structure given, but for the one to which it relaxes again in PBEsol without spin–orbit coupling, where its volume is 3.1% smaller.", "The density of states is averaged over much less than 0.1 eV, and a mean over that range differs from it.", "In μΩ cm, the resistivity is 1207 times the transport coupling, λ_tr, over the square of the plasma energy in eV, times 0.92 for how fully 300 K excites the phonons, and times 0.99 for the rest: the current favours the states that scatter least, and the bands change within kT of the Fermi level. The rise with temperature and the value at 77 K are by Ziman's formula, which at 77 K lay 10 to 80% above the full Boltzmann equation in our tests.", "The wire is a square one along a, the best of three directions at right angles, whose walls scatter every electron diffusely. Wires in other directions may differ: in our two tests on cubic metals, they gave up to 7% more in NiAl, and about twice as much in ReO₃.", "The mean free path isn't scaled to the converged plasma energy, and its convergence with the mesh for the Fermi surface wasn't checked. With an eighth of the points on the mesh for the Fermi surface, the resistivity comes out within 1%, and the wire's differs by 1%. The full mesh's density of states is within 3% of the converged one. The phonons' own mesh wasn't refined. The phonons were calculated directly at none of the wavevectors that would double the primitive cell, so an instability there could be missed."]}, "run_times": {"this_property": ["PBEsol single point, 2 runs (8 atoms): 5 s (60 k-points) and 31 s (630 k-points) on 4 vCPUs (Intel Xeon 6975P-C).", "PBEsol relaxation (8 atoms, 288 k-points, 5 steps): 18 s on 4 vCPUs (Intel Xeon 6975P-C).", "PBEsol+SOC DFPT electron–phonon coupling with its ground state, Boltzmann resistivity and Eliashberg equations (8 atoms, 405 k-points, 15-point q-mesh, 7,680-point fine k- and q-mesh): 3.0 h on 60 vCPUs (Intel Xeon).", "Together these used 179 vCPU-hours."]}}